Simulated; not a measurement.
{"formula": "Lu3Ni5O12", "space_group": "Ia-3d", "property": "electric field gradients and quadrupole couplings", "method": {"name": "r²SCAN+U (U = 2.4 eV on Ni)", "program": "our DFT code", "known_error": "In our tests on 74 crystals, none a known magnet or with a U, 83 quadrupole couplings lay typically 10% from the measured ones, but small ones can be far off, and in four salts with nearly degenerate d orbitals Fe's Mössbauer splittings were mostly 1.6 to 3 times too large."}, "notes": ["The gradients are for atoms at rest. Vzz is the tensor's principal value of largest size. A coupling is the size of eQVzz/h, for the isotope's tabulated quadrupole moment Q (Stone, IAEA, INDC(NDS)-0833, 2021). A site's number counts its element's sites in the structure's order.", "Spin–orbit coupling is left out, which can move the gradients at and beside Lu. In our tests it moved some heavy elements' by next to nothing, and Bi's in Bi₂Se₃ by over half.", "The remaining notes are on the crystal's structure and ground state.", "In our tests on oxides of divalent Mn or Ni, the gap in r²SCAN with a U was mostly too narrow, by up to 1.8 eV.", "r²SCAN+U can choose the wrong magnetic order, or give one to a crystal that really has none."], "caution": "Some of these results are doubtful; see the notes after them.", "structure": {"cell": {"a": 12.072}, "sites": [["Lu", "24c", 0.125, 0, 0.25], ["Ni", "16a", 0, 0, 0], ["Ni", "24d", 0.375, 0, 0.25], ["O", "96h", 0.0256, 0.0568, 0.6497]], "relaxed_in": "r²SCAN+U (U = 2.4 eV on Ni)", "starting_structure": "a calculated one from the Alexandria database"}, "values": {"sites": {"Lu": {"Vzz_1e21_V_per_m2": 15.0, "asymmetry": 0.33, "isotope": "175Lu", "quadrupole_coupling_size_MHz": 1268, "highest_NQR_line_MHz": 269}, "Ni1": {"Vzz_1e21_V_per_m2": 7.64, "asymmetry": 0.29, "isotope": "61Ni", "quadrupole_coupling_size_MHz": 29.9, "highest_NQR_line_MHz": 15.2}, "Ni2": {"Vzz_1e21_V_per_m2": -5.72, "asymmetry": 0.75, "isotope": "61Ni", "quadrupole_coupling_size_MHz": 22.4, "highest_NQR_line_MHz": 12.2}, "O": {"Vzz_1e21_V_per_m2": 8.79, "asymmetry": 0.63, "isotope": "17O", "quadrupole_coupling_size_MHz": 5.44, "highest_NQR_line_MHz": 1.53}}}, "ground_state": {"method": "r²SCAN+U", "program": "our DFT code", "energy_above_hull_meV_per_atom": 116, "magnetic_order": "antiferromagnetic", "kind_of_order_is_decided_in_this_method": false}, "notes_on_the_results": {"notes": ["By Löwdin's projections, O's p orbital along the axis of Vzz holds 1.54 electrons, and the two across it 1.74 each on average. These counts move charge from anions to cations, so they compare only between sites with like neighbours, and to about 0.03 electron. In our tests such counts followed large changes of a gradient, but not always those of about 10%.", "The gradient at Ni1 and Ni2 is less sure than the known error says. In our repeats of gradients over 0.3 × 10²¹ V/m² that passed our other checks, our DFT code's and VASP's sizes differed by over a quarter at 17 of 48 sites of Ni and 12 of 44 of Ir, against 4% of all others.", "The gradients are those of the magnetic state, whose order, uneven filling of the orbitals or slight distortion can give a site a gradient or an asymmetry that the structure's symmetry forbids. Where it makes a site's atoms differ, the largest is given. Vzz runs from +6.13 to +8.79 at O, from +4.8 to +15.0 at Lu and from −6.49 to +7.64 at Ni1. An NQR line leaves out the hyperfine field of that order, which would split it.", "The remaining notes are on the crystal's structure and ground state.", "The magnetic order is undecided, since the order that was lowest in rougher runs has no final run on this structure.", "The pattern of the opposed spins is in doubt, since the order that was lowest in rougher runs seems to lack a change of structure by which the ground state gained.", "In its magnetic order, a distortion strains the crystal by up to 0.2% and shifts atoms by up to 0.09 Å, which is averaged out in the structure that is given.", "The electrons with a U may settle in several states, and this is the lowest that a search found in this cell."]}, "run_times": {"this_property": ["Our DFT code, r²SCAN+U single point with electric field gradients (80 atoms, 45 k-points, spin-polarised): 11 min on 16 vCPUs (Intel Xeon).", "Our DFT code, r²SCAN+U single point (80 atoms, 45 k-points, spin-polarised): 17 min on 16 vCPUs (Intel Xeon).", "Together these used 7.5 vCPU-hours."]}}